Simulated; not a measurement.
{"guest": "Mo", "face": "Cu(100)", "about": "Mo in place of Cu, from the face inwards. That bears on whether it gathers at the face of a growing film of Cu, or is buried in it.", "method": "Plane-wave PAW DFT in VASP 6.6.1, with its usual datasets at 450 eV. rev-vdW-DF2 made the structures, from the proposals of the learned potential PET-MAD. RPBE, BEEF-vdW and r²SCAN+rVV10 are single points on those, with all lengths scaled to each one's own lattice. The face is an ideal one, in a small cell with no other defect, and energies are electronic unless they say otherwise. The slab is Cu63, 10.8 Å thick with its lowest 18 atoms held, in a cell of 0.59 nm² by 24.3 Å. Its k-mesh is 3×3 for structures and 7×7 for energies, which are extrapolated from a Gaussian smearing of 0.2 eV, and have a dipole correction. The slab's runs have no spin, and each state was tested for a magnet from one start in rev-vdW-DF2. Against rev-vdW-DF2's, lengths are +2.0% in RPBE, +1.6% in BEEF-vdW, -1.0% in r²SCAN+rVV10. The guest is counted from solid Mo, and the atom that it replaces from solid Cu.", "search": "One Cu atom was replaced in each of 4 of its planes. At each site, PET-MAD relaxed 32 starts up to 1.5 Å off the site, and DFT the lowest one or two that stayed within 2.4 Å of it and left the other atoms on theirs. Any structure in which whole planes of the film had slid was set aside, even if lower, since these values are for the unfaulted film. The guest may be lower between the atoms, on top of the face, or where a neighbour has filled the site, none of which is sought here, and nor is any barrier.", "known_errors": ["Our check against measurements, mostly quoted ones, had only lone atoms in pure metals, with no halogen and only two on a lattice site. It added the interstitials' zero-point energies. For the deepest H's energy against the enthalpy of solution in the bulk, in 14 cases (H), rev-vdW-DF2 was off by a mean 0.11 eV (24% of their mean size), and by 21% in the changes between them, which met our mark. The first figure is 42% in RPBE, 52% in BEEF-vdW and 23% in r²SCAN+rVV10. For the face's state against the deepest, beside the enthalpy of segregation, in 15 cases (C, S, Si and H), rev-vdW-DF2 was off by a mean 0.29 eV (23% of their mean size), and by 56% in the changes between them, which missed our mark. The first figure is 25% in RPBE, 25% in BEEF-vdW and 30% in r²SCAN+rVV10. Those on a lattice site were off by 0.70 eV (50%) and 0.75 eV (79%), against measurements that we had marked beforehand as weak.", "In random samples, the differences between a case's states and tops moved by a mean 0.01 eV (1% of their mean size) and at most 0.10 eV, in 174 cases, with two more k-points each way in rev-vdW-DF2. Lone atoms' formation energies then moved by a mean 0.01 eV (1% of their mean size) and at most 0.14 eV, in 171 cases. The Bader charges' grid wasn't tested.", "Our DFT code, a second code with its own datasets, differed on the energies between states and tops by a mean 0.02 eV (1% of their mean size) and at most 0.14 eV, in 122 cases, and in r²SCAN+rVV10 by a mean 0.02 eV (1% of their mean size) and at most 0.15 eV, in 122 cases. It didn't repeat the formation energies.", "On lattice sites, a larger slab moved those differences in rev-vdW-DF2 by a mean 0.11 eV (13% of their mean size) and at most 0.53 eV, in 18 cases, and the formation energies by a mean 0.09 eV (5% of their mean size) and at most 0.59 eV, in 20 cases.", "Between the atoms, a larger slab moved those differences in rev-vdW-DF2 by a mean 0.08 eV (4% of their mean size) and at most 0.37 eV, in 9 cases, and the formation energies by a mean 0.05 eV (4% of their mean size) and at most 0.20 eV, in 9 cases.", "With three times the starts, on the same potential, 1 of 119 states and 1 of 15 tops were new or over 0.05 eV lower."], "sites": [{"site_under_the_outermost_atoms_Å": 0.0, "the_guest_lies": "in the site", "formation_energy_eV": {"rev-vdW-DF2": 2.6, "RPBE": 2.61, "BEEF-vdW": 2.68, "r²SCAN+rVV10": 2.64, "range": "0.08 eV, 3% of their mean size", "signs": "agree"}, "energy_over_that_at_5.4_Å_eV": {"rev-vdW-DF2": 0.89, "RPBE": 0.92, "BEEF-vdW": 0.94, "r²SCAN+rVV10": 0.79, "range": "0.15 eV, 17% of their mean size", "signs": "agree"}, "in_rev-vdW-DF2": {"move_off_the_site_Å": 0.11, "height_over_the_clean_face's_outermost_atoms_Å": 0.11, "nearest_neighbours_Å": {"Cu": [2.57, 2.57, 2.58, 2.58, 2.59, 2.59, 2.59, 2.59]}, "bader_charge_e": 0.42, "largest_move_of_a_film_atom_Å": 0.06, "it_and_its_neighbours_Å": "Mo 0.00 0.00 0.11; Cu 2.57 0.00 0.05; Cu 0.00 2.57 0.05; Cu 0.00 -2.58 0.05; Cu -2.58 0.00 0.05; Cu -1.28 -1.28 -1.74; Cu 1.28 -1.28 -1.74; Cu -1.28 1.28 -1.74; Cu 1.28 1.28 -1.74"}}, {"site_under_the_outermost_atoms_Å": 1.8, "the_guest_lies": "in the site", "formation_energy_eV": {"rev-vdW-DF2": 1.73, "RPBE": 1.71, "BEEF-vdW": 1.78, "r²SCAN+rVV10": 1.88, "range": "0.17 eV, 10% of their mean size", "signs": "agree"}, "energy_over_that_at_5.4_Å_eV": {"rev-vdW-DF2": 0.03, "RPBE": 0.01, "BEEF-vdW": 0.04, "r²SCAN+rVV10": 0.02, "range": "0.03 eV, of values near zero", "signs": "too near zero to tell"}, "in_rev-vdW-DF2": {"move_off_the_site_Å": 0.1, "height_over_the_clean_face's_outermost_atoms_Å": -1.65, "nearest_neighbours_Å": {"Cu": [2.55, 2.55, 2.55, 2.55, 2.57, 2.57, 2.57, 2.57, 2.63, 2.63, 2.63, 2.63]}, "bader_charge_e": 0.5, "largest_move_of_a_film_atom_Å": 0.13, "it_and_its_neighbours_Å": "Mo 0.00 0.00 -1.65; Cu -1.30 -1.30 0.12; Cu 1.30 1.30 0.12; Cu 1.30 -1.30 0.12; Cu -1.30 1.30 0.12; Cu 0.00 2.57 -1.71; Cu 2.57 0.00 -1.71; Cu 0.00 -2.57 -1.71; Cu -2.57 0.00 -1.71; Cu 1.29 1.29 -3.54; Cu 1.29 -1.29 -3.54; Cu -1.29 -1.29 -3.54; Cu -1.29 1.29 -3.54"}}, {"site_under_the_outermost_atoms_Å": 3.6, "the_guest_lies": "in the site", "formation_energy_eV": {"rev-vdW-DF2": 1.81, "RPBE": 1.79, "BEEF-vdW": 1.83, "r²SCAN+rVV10": 1.98, "range": "0.19 eV, 10% of their mean size", "signs": "agree"}, "energy_over_that_at_5.4_Å_eV": {"rev-vdW-DF2": 0.11, "RPBE": 0.1, "BEEF-vdW": 0.09, "r²SCAN+rVV10": 0.12, "range": "0.03 eV, 29% of their mean size", "signs": "agree"}, "in_rev-vdW-DF2": {"move_off_the_site_Å": 0.0, "height_over_the_clean_face's_outermost_atoms_Å": -3.56, "nearest_neighbours_Å": {"Cu": [2.57, 2.57, 2.57, 2.57, 2.58, 2.58, 2.58, 2.58, 2.63, 2.63, 2.63, 2.63]}, "bader_charge_e": 0.48, "largest_move_of_a_film_atom_Å": 0.1, "it_and_its_neighbours_Å": "Mo 0.00 0.00 -3.56; Cu -2.57 0.00 -3.50; Cu 0.00 -2.57 -3.50; Cu 0.00 2.57 -3.50; Cu 2.57 0.00 -3.50; Cu 1.30 1.30 -5.36; Cu -1.30 1.30 -5.36; Cu 1.30 -1.30 -5.36; Cu -1.30 -1.30 -5.36; Cu 1.29 1.29 -1.66; Cu 1.29 -1.29 -1.66; Cu -1.29 1.29 -1.66; Cu -1.29 -1.29 -1.66"}}, {"site_under_the_outermost_atoms_Å": 5.4, "the_guest_lies": "in the site", "formation_energy_eV": {"rev-vdW-DF2": 1.7, "RPBE": 1.69, "BEEF-vdW": 1.74, "r²SCAN+rVV10": 1.86, "range": "0.17 eV, 10% of their mean size", "signs": "agree"}, "in_rev-vdW-DF2": {"move_off_the_site_Å": 0.05, "height_over_the_clean_face's_outermost_atoms_Å": -5.31, "nearest_neighbours_Å": {"Cu": [2.57, 2.57, 2.57, 2.57, 2.6, 2.6, 2.6, 2.6, 2.6, 2.6, 2.6, 2.6]}, "bader_charge_e": 0.48, "largest_move_of_a_film_atom_Å": 0.13, "it_and_its_neighbours_Å": "Mo 0.00 0.00 -5.31; Cu 2.57 0.00 -5.32; Cu 0.00 2.57 -5.32; Cu 0.00 -2.57 -5.32; Cu -2.57 0.00 -5.32; Cu 1.29 -1.29 -3.46; Cu -1.29 -1.29 -3.46; Cu 1.29 1.29 -3.46; Cu -1.29 1.29 -3.46; Cu -1.29 1.29 -7.16; Cu -1.29 -1.29 -7.16; Cu 1.29 1.29 -7.16; Cu 1.29 -1.29 -7.16"}}], "doubts": ["Some of these results are doubtful; see the notes after them."], "notes_on_the_results": {"doubts": ["The state at 0.0 Å is 0.07 eV lower with spin in rev-vdW-DF2, with a moment of 2.4 μB. Every method's energy includes that gain, and the structure wasn't relaxed with it."]}, "run_times": ["rev-vdW-DF2 single points on a crystal at several volumes in VASP, 2 runs (1 atoms): 353 to 406 s each on 16 vCPUs (AMD EPYC).", "RPBE single points on a crystal at several volumes in VASP, 2 runs (1 atoms): 24 to 25 s each on 16 vCPUs (AMD EPYC).", "BEEF-vdW single points on a crystal at several volumes in VASP, 2 runs (1 atoms): 333 to 420 s each on 16 vCPUs (AMD EPYC).", "r²SCAN+rVV10 single points on a crystal at several volumes in VASP, 2 runs (1 atoms): 81 to 94 s each on 16 vCPUs (AMD EPYC).", "a search with the learned potential PET-MAD, 5 runs (63 atoms): 47 to 81 s each on 16 vCPUs (AMD EPYC, Intel Xeon).", "rev-vdW-DF2 relaxation of a slab in VASP, with the learned potential PET-MAD choosing the steps, 7 runs (63 atoms): 508 to 1,211 s each on 16 vCPUs (AMD EPYC, Intel Xeon).", "rev-vdW-DF2 single point on a slab in VASP, with Bader's charges by critic2, 5 runs (63 atoms): 1,100 to 2,220 s each on 16 vCPUs (AMD EPYC, Intel Xeon).", "RPBE, BEEF-vdW and r²SCAN+rVV10 single points on a slab in VASP, 5 runs (63 atoms): 5,183 to 12,549 s each on 16 vCPUs (AMD EPYC).", "rev-vdW-DF2 test for spin in VASP, 5 runs (63 atoms): 936 to 1,705 s each on 16 vCPUs (AMD EPYC, Intel Xeon)."]}